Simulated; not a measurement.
{"formula": "KPuGeO5", "space_group": "C2/c", "property": "relaxed structure and formation energy", "method": {"name": "r²SCAN+U (U = 1 eV on Pu)", "program": "dft", "known_error": "On 18 oxides and halides of Np and Pu in our tests, each left out of the fit of its elements' energies, it missed measured formation enthalpies by 0.04 eV per atom on average, but, partly against estimated enthalpies, it put some halides 0.05 to 0.27 too low."}, "notes": ["A learned potential took the relaxation's first steps, and DFT finished it. No distortion of lower symmetry was looked for, except any that an order of spins or orbitals brings, so the crystal may be unstable against one.", "The values with spin–orbit coupling rest on a further run, with no atom moved and the spins started along c. All the others leave it out.", "The hull is built from a list of measured and predicted phases of these elements, in the same method. Most of those were relaxed by a learned potential and then loosely by DFT, which in a few left the potential's cell as it was.", "The energies of the metals with a U, and of O₂, F₂ and Cl₂, each have a shift that is fitted to measured formation enthalpies.", "The density takes Pu's mass number as 244.", "A label such as O1 counts that element's sites, in the structure's order.", "The formation energy is relative to bcc K, Pu's fitted energy, diamond Ge and O₂'s fitted energy.", "Our list of phases has no other structure of this formula, so none was compared.", "The moments on plutonium are the spins alone, without the orbital moment, which opposes the spin and is usually as large or larger. The real moments on plutonium, and their order, may be quite different, or they may vanish.", "Plutonium has no stable isotope, so this crystal is radioactive.", "The formation energy isn't corrected for spin–orbit coupling.", "In our tests on NpO₂ and PuO₂, the gap in r²SCAN+U was 0.9 to 1.4 eV too narrow (against the measured gaps in McCleskey et al., J. Appl. Phys. 113, 013515, 2013).", "r²SCAN+U can choose the wrong magnetic order, or give one to a crystal that really has none."], "caution": "Some of these results are doubtful; see the notes after them.", "structure": {"cell": {"a": 7.277, "b": 9.614, "c": 7.844, "beta": 115.14}, "sites": [["K", "4e", 0, 0.3355, 0.25], ["Pu", "4a", 0, 0, 0], ["Ge", "4e", 0, 0.6879, 0.25], ["O", "4e", 0, 0.0674, 0.25], ["O", "8f", 0.0932, 0.2069, 0.6197], ["O", "8f", 0.191, 0.424, 0.9028]], "relaxed_in": "r²SCAN+U (U = 1 eV on Pu)", "before_relaxation": {"source": "a calculated one from the Alexandria database", "space_group": "C2/c", "cell": {"a": 7.365, "b": 9.706, "c": 7.944, "beta": 115.01}, "sites": [["K", "4e", 0, 0.3325, 0.25], ["Pu", "4a", 0, 0, 0], ["Ge", "4e", 0, 0.6875, 0.25], ["O", "4e", 0, 0.0603, 0.25], ["O", "8f", 0.0874, 0.2074, 0.6144], ["O", "8f", 0.193, 0.4258, 0.8969]]}}, "values": {"formation_energy_eV_per_atom": -2.449, "energy_above_hull_meV_per_atom": 67, "band_gap_eV": 1.24, "gap_is_direct": true, "least_direct_gap_eV": 1.24, "density_g_per_cm3": 5.83, "volume_Å3_per_atom": 15.53, "magnetic_order": "ferromagnetic", "kind_of_order_is_decided_in_this_method": true, "net_moment_μB_per_formula_unit": 3.0, "band_gap_with_spin_orbit_eV": 1.24, "dimensions_of_bonding": 3, "is_polar": false, "nearest_neighbours_Å": {"Ge–O": 1.76, "Pu–O": 2.07, "K–O": 2.58}, "neighbours": {"K": "7 O at 2.58 to 2.95 Å", "Pu": "6 O (2 at 2.07, 2 at 2.17 and 2 at 2.18 Å) [PuO₆ octahedron, angles 86 to 94°]", "Ge": "4 O (2 at 1.76 and 2 at 1.77 Å) [GeO₄ tetrahedron, angles 105 to 111°]", "O1": "2 Pu at 2.07 Å (143° apart) and 1 K at 2.58 Å", "O2": "1 Ge at 1.77 Å, 1 Pu at 2.18 Å and 2 K at 2.72 and 2.95 Å", "O3": "1 Ge at 1.76 Å, 1 Pu at 2.17 Å and 1 K at 2.70 Å"}, "shortest_distances_of_other_pairs_Å": {"K–Ge": 3.39, "Pu–Ge": 3.58, "K–Pu": 3.68, "Pu–Pu": 3.92}, "lowest_mixture_of_other_formulas": [{"formula": "K2Ge4O9", "space_group": "P-3c1", "share_of_atoms": 0.469, "formation_energy_eV_per_atom": -2.018}, {"formula": "K2Pu2O7", "space_group": "P-1", "share_of_atoms": 0.344, "formation_energy_eV_per_atom": -2.598, "structure_is_by_analogy": true}, {"formula": "PuO2", "space_group": "Fm-3m", "share_of_atoms": 0.188, "formation_energy_eV_per_atom": -3.613, "structure_is_from": "the Materials Project"}], "energy_above_that_mixture_meV_per_atom": 67}, "notes_on_the_results": {"notes": ["Through its 6 O, Pu shares corners with 2 Pu (Pu–O–Pu 143°) and 4 Ge. Through its 4 O, Ge shares corners with 4 Pu. That count leaves out K.", "Occupations of the f shells' natural orbitals, out of 1 for each spin, with U = 1 eV on Pu: Pu, majority 0.98 × 3, 0.36, 0.29, 0.27, 0.02 and minority 0.23, 0.19, 0.17, 0.08, 0.07, 0.05, 0.00. These 5f orbitals are found without spin–orbit coupling, which would mix them, so the real states are combinations of them.", "The electrons with a U may settle in several states, and this is the lowest that a search found in this cell.", "The band gap is direct, at Γ. Both edges of the gap belong to the majority spin. The valence bands are as high at a point near k = (0, 0.29, 0), to within 0.01 eV. Here k is in the reciprocal axes of the conventional cell."]}, "run_times": {"relaxation_and_ground_state": ["The learned potential PET-OMat, first guess at the structure, which DFT may not use (16 atoms): 13 s on 4 vCPUs (AMD EPYC).", "r²SCAN+U single point, 11 runs (16 atoms): from 18 s (30 k-points, light settings) to 5.6 min (45 k-points, spin-polarised) on 4 vCPUs (Intel Xeon), summing to 14 min.", "r²SCAN+U single point, 12 runs (spin-polarised): from 27 s (32 atoms, 16 k-points, light settings) to 12 min (32 atoms, 144 k-points) on 16 vCPUs (Intel Xeon), summing to 35 min.", "r²SCAN+U single point (64 atoms, 72 k-points, spin-polarised): 14 min on 32 vCPUs (Intel Xeon).", "r²SCAN+U search for the lowest filling of the orbitals, 2 runs (16 atoms, 12 k-points, spin-polarised, light settings): 46 s to 3.4 min each on 4 vCPUs (Intel Xeon).", "r²SCAN+U relaxation (16 atoms, 45 k-points, spin-polarised, 8 steps): 2.9 min on 16 vCPUs (Intel Xeon).", "r²SCAN+U single point with band energies, 3 runs (16 atoms, spin-polarised): from 16 s (30 k-points, bands at 18 k-points) to 2.9 min (288 k-points, bands at 107 k-points) on 16 vCPUs, summing to 5.1 min.", "r²SCAN+U+SOC single point with band energies (16 atoms, 30 k-points, bands at 18 k-points): 2.6 min on 16 vCPUs (Intel Xeon).", "Together these used 21 vCPU-hours."]}}